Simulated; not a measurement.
{"formula": "SrOsO5", "space_group": "Cc", "property": "spin–orbit splittings at the band edges", "method": {"name": "r²SCAN with spin–orbit coupling", "program": "dft", "known_error": "In our tests on 11 semiconductors with no atom heavier than tellurium, r²SCAN's split-off energies were typically 5% under the measured ones (in Carrier and Wei, arXiv:cond-mat/0403409), while its gaps are usually too narrow, and its spin splittings have had only one test against measurement (Sakano et al., arXiv:1205.3005)."}, "notes": ["The bands, and so the gap, were made self-consistent with spin–orbit coupling, with no atom moved.", "Coordinates of k are in the reciprocal axes of the conventional cell.", "The remaining notes are on the crystal's structure and ground state.", "The gap in r²SCAN is typically 20 to 30% too narrow, by our tests."], "structure": {"cell": {"a": 6.154, "b": 8.93, "c": 7.471, "beta": 100.1}, "sites": [["Sr", "4a", 0, 0.1173, 0], ["Os", "4a", 0.0036, 0.484, 0.2166], ["O", "4a", 0.0026, 0.404, 0.0005], ["O", "4a", 0.1037, 0.3268, 0.354], ["O", "4a", 0.2264, 0.0607, 0.7497], ["O", "4a", 0.2815, 0.4412, 0.7656], ["O", "4a", 0.4072, 0.1683, 0.1547]], "relaxed_in": "r²SCAN", "starting_structure": "a calculated one from the Alexandria database"}, "values": {"r²SCAN_gap_without_the_coupling_eV": 1.83, "r²SCAN_gap_with_the_coupling_eV": 1.76, "valence_top_at": "near k = (0.53, 0.42, −0.08)", "conduction_bottom_at": "near k = (0.01, 0.04, −0.04)", "valence_spin_splitting_meV": 1, "valence_spin_splitting_coefficient_α_eV_Å": "under 0.05", "conduction_spin_splitting_meV": 12, "conduction_spin_splitting_coefficient_α_eV_Å": 0.14}, "ground_state": {"method": "r²SCAN", "program": "dft", "energy_above_hull_meV_per_atom": 45, "magnetic_order": "none"}, "notes_on_the_results": {"notes": ["Without the coupling, neither edge is a threefold level that lies clear of the other bands, so no split-off energy is given.", "Spins at the valence edge: the band's two branches lie within 1 meV of each other. Near the zone-boundary point k = (0.5, 0.5, 0) they have no splitting that is linear in k, or one with a coefficient under 0.05 eV Å. The fit gives about 0.006, which is too small to be resolved here.", "Spins at the conduction edge: the band's two branches lie 12 meV apart. The edge lies 0.046 Å⁻¹ from Γ, where time reversal makes them meet, and 3.2 meV lower than the band there. Near Γ they part by 2αk, with a linear coefficient α of 0.14 eV Å across [3 0 1] and next to nothing along it. The spins mix Rashba's pattern with Dresselhaus's. Their component along any one axis makes up at most 63% of their squared length, with each direction of k weighted by its splitting squared. But the spin–orbit field that splits the branches keeps less to one axis than the spins do, since they follow it more fully along some axes than along others. The field's share, which is the largest α² over the sum of α² along α's three principal axes, is 54%, and counts as the overall share. Rashba's pattern makes up 81% of the spins' squared length, with the same weights.", "The remaining notes are on the crystal's structure and ground state.", "The crystal lies 45 meV per atom above another structure of this formula, one from our own calculations in space group Pbcm."]}, "run_times": {"this_property": ["r²SCAN+SOC single point with band energies (14 atoms, 45 k-points, with a search for the band edges over many further k-points): 75 s on 16 vCPUs (Intel Xeon)."]}}